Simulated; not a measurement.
{"formula": "Rb2BaSrCl6", "space_group": "P2_1/c", "property": "refractive index and optical absorption", "method": {"name": "r²SCAN+rVV10 by independent particles, moved to HSE06's gap, without excitons, local fields, phonons or spin–orbit coupling", "program": "dft", "known_error": "In our tests on 54 crystals with direct gaps over 1.2 eV, it missed the refractive index measured below the gap by 3% on average, while Abbe numbers were about a quarter too high, and absorption near the edge was often only half the measured."}, "notes": ["The onsets rest on HSE06's gap, which is too narrow in such halides, and leave out excitons, which lower a real edge and so take back part of that error. In our tests on five, that gap lay from 1.5 eV under the measured edge of absorption to 0.3 above it.", "The remaining notes are on the crystal's structure and ground state.", "The gap of a halide in r²SCAN+rVV10 is typically 25 to 35% too narrow, by our tests."], "values": {"refractive_index_at_long_wavelengths": 1.6, "electronic_permittivity": 2.56, "refractive_index_at_589_nm": 1.62, "birefringence_at_long_wavelengths": 0.006, "birefringence_at_589_nm": 0.006, "abbe_number": 47, "onset_of_direct_absorption_at_1_per_μm_eV": 6.76, "onset_above_band_gap_eV": 0.06, "onset_of_direct_absorption_at_10_per_μm_eV": 7.51, "direct_absorption_at_589_nm_per_μm": 0, "efficiency_of_an_ideal_solar_cell_0.5_μm_thick_by_direct_absorption_percent": 0.0}, "structure": {"cell": {"a": 7.641, "b": 8.171, "c": 13.389, "beta": 124.6}, "sites": [["Rb", "4e", 0.2786, 0.0767, 0.7502], ["Ba", "2a", 0, 0, 0], ["Sr", "2d", 0.5, 0, 0.5], ["Cl", "4e", 0.1316, 0.0498, 0.2581], ["Cl", "4e", 0.2606, 0.69, 0.0629], ["Cl", "4e", 0.3843, 0.204, 0.0663]], "relaxed_in": "r²SCAN+rVV10", "starting_structure": "a calculated one from the Alexandria database"}, "ground_state": {"method": "r²SCAN+rVV10", "program": "dft", "energy_above_hull_meV_per_atom": 56, "magnetic_order": "none"}, "notes_on_the_results": {"notes": ["Every transition is moved up by 0.76 eV, which makes the least direct gap 6.69 eV, as in HSE06. That is also its band gap.", "The transition across r²SCAN+rVV10's least direct gap, at Γ, is allowed: its Kane energy 2|p|²/m is 2.21 eV, as a mean over polarisations. Another strong transition lies only 0.08 eV higher, and isn't counted.", "Some polarisation reaches 1 per μm at 6.71 eV, and at 6.79 eV all of them do, a spread of 0.08 eV. The first polarisation lies nearly perpendicular to the ab plane and the last along a, 90° apart.", "Up to 14 eV, the mean ε₂, smoothed by 0.1 eV, has peaks of 3.2 at 7.9 eV, 4.1 at 8.7 eV and 2.9 at 10.9 eV."]}, "run_times": {"this_property": ["HSE06 single point with band energies (20 atoms, 8 k-points, bands at 4 k-points): 31 s on 16 vCPUs (Intel Xeon).", "r²SCAN+rVV10 single point with independent-particle optics (20 atoms, 24 k-points, 12-point k-mesh for the optics, 228 bands, k·p interpolation between the k-points): 5.3 min on 4 vCPUs (Intel Xeon).", "r²SCAN+rVV10 single point with independent-particle optics (20 atoms, 24 k-points, 1 k-point for the optics, 92 empty bands): 32 s on 16 vCPUs (Intel Xeon).", "Together these used 38 vCPU-minutes."]}}